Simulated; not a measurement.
{"formula": "Pa3Ru2RhGa3", "space_group": "P-62m", "property": "plasma frequency and Fermi velocity", "method": {"name": "r²SCAN", "program": "The DFT code and BoltzTraP2 26.3.1", "known_error": "In our tests on 28 metals, its plasma frequencies missed the measured ones by 13% in the median and were mostly too high, most of all in the magnets Fe and FeSn, at 1.7 and 2.6 times the measured."}, "notes": ["BoltzTraP2 interpolated the bands from 680 irreducible k-points. The sums over the Fermi surface are at 300 K, without spin–orbit coupling. The plasma frequency is Drude's, unscreened. All electrons are taken to have one mean free path λ, which isn't calculated. Correlations that make electrons heavier are left out.", "In reality an actinide's 5f bands are much changed by spin–orbit coupling and by correlation, which are left out, so these figures are only a rough guide wherever those bands reach the Fermi level.", "The remaining notes are on the crystal's structure and ground state.", "Few compounds of Pa have been made, so a missing competing phase is likelier than usual.", "DFT can miss strong correlation in the 5f bands of protactinium, so the real states at the Fermi level may be quite different."], "structure": {"cell": {"a": 7.023, "c": 3.939}, "sites": [["Pa", "3f", 0.4186, 0, 0], ["Ru", "2d", "1/3", "2/3", 0.5], ["Rh", "1a", 0, 0, 0], ["Ga", "3g", 0.7596, 0, 0.5]], "relaxed_in": "r²SCAN", "starting_structure": "a calculated one from the Alexandria database"}, "values": {"plasma_frequency_eV": 2.22, "rms_fermi_velocity_1e5_m_per_s": 2.27, "resistivity_times_mean_free_path_1e-16_ohm_m2": 24.1, "lowest_plasma_frequency_eV": 1.94, "highest_plasma_frequency_eV": 2.7, "resistivity_times_mean_free_path_along_best_axis_1e-16_ohm_m2": 15.9, "resistivity_times_mean_free_path_along_worst_axis_1e-16_ohm_m2": 32.6}, "ground_state": {"method": "r²SCAN", "program": "dft", "energy_above_hull_meV_per_atom": 0, "magnetic_order": "none"}, "notes_on_the_results": {"notes": ["The plasma frequency is 1.94 eV in the ab plane and 2.70 along c, with a root mean square of 2.22. On their own k-mesh, these sums have 0.69 states per eV and atom at the Fermi level.", "The resistivity times λ is 32.6 × 10⁻¹⁶ Ω m² in the ab plane and 15.9 along c, with a harmonic mean of 24.1."]}, "run_times": {"this_property": ["r²SCAN single point with band energies (9 atoms, 360 k-points, bands at 56 k-points): 37 s on 4 vCPUs (Intel Xeon).", "r²SCAN single point with band energies, 6 runs (9 atoms, 360 k-points): from 19 s (bands at 126 k-points) to 68 s (bands at 252 k-points) on 16 vCPUs, summing to 4.1 min.", "BoltzTraP2, band interpolation and Boltzmann transport, 4 runs (9 atoms, 7 bands): from 4 s (56 irreducible k-points) to 6 s (680 irreducible k-points) on 4 vCPUs (AMD EPYC), summing to 18 s.", "Together these used 70 vCPU-minutes."]}}